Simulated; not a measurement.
{"formula": "BaZr3O4F6", "space_group": "Fm-3m", "property": "band gap", "method": {"name": "HSE06, without phonons or spin–orbit coupling, but for the values that name the coupling", "program": "dft"}, "notes": ["HSE06's band edges were sought on its k-mesh, at points where the ground state's bands lie at or near their edges, and where its own levels pointed to a narrower gap. So a place that symmetry doesn't fix is usually taken from those bands, and is only rough.", "Coordinates of k are in the reciprocal axes of the conventional cell."], "values": {"band_gap_eV": 6.17, "gap_type": "indirect", "valence_top_at": "W", "conduction_bottom_at": "Γ", "least_direct_gap_eV": 6.24, "least_direct_gap_at": "near k = (0.62, 0, 0)", "band_gap_with_spin_orbit_eV": 6.17}, "structure": {"cell": {"a": 11.033}, "sites": [["Ba", "8c", 0.25, 0.25, 0.25], ["Zr", "24e", 0.2791, 0, 0], ["O", "32f", 0.3864, 0.3864, 0.3864], ["F", "48h", 0, 0.1645, 0.1645]], "relaxed_in": "r²SCAN", "starting_structure": "a guess, made by putting other elements into another crystal's structure, and relaxing or resizing it with learned potentials"}, "ground_state": {"method": "r²SCAN", "program": "dft", "energy_above_hull_meV_per_atom": 0, "band_gap_eV": 4.96, "magnetic_order": "none"}, "notes_on_the_results": {"notes": ["Spin–orbit coupling doesn't change the gap in r²SCAN on this structure, and so is taken not to change HSE06's."], "on_the_method": {"known_error": "In our tests on 19 crystals other than halides to which it gave over 6 eV, HSE06 missed the measured gap, mostly an edge of absorption, by 0.65 eV on average, and was usually too narrow."}}, "run_times": {"this_property": ["HSE06 single point with band energies (28 atoms, 16 k-points, bands at 3 k-points): 18 s on 16 vCPUs (AMD EPYC).", "r²SCAN+SOC single point with band energies (28 atoms, 3×3×3 k-mesh, with a search for the band edges over many further k-points): 13 s on 16 vCPUs (AMD EPYC).", "Together these used 8.3 vCPU-minutes.", "Of these, the runs added for a study of the band edges with spin–orbit coupling (methods run: r²SCAN+SOC) used 3.5 vCPU-minutes.", "A calculation may also rest on runs that weren't added for it."]}}